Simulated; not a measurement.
{"material": "A free film of wurtzite (P6₃mc) GaN with (0001) faces, 3 layers of cations thick, at its crystal's own lattice, bare", "series": ["A free film of wurtzite (P6₃mc) GaN with (0001) faces, at its crystal's own lattice, bare. What changes is the thickness.", "A free film of a compound in the phase wurtzite (P6₃mc) with (0001) faces, 3 layers of cations thick, at its crystal's own lattice, bare. What changes is the compound."], "method": "Plane-wave PAW DFT in VASP 6.6.1, with static nuclei and a 600 eV cutoff, on a neutral periodic film of Ga3N3 with 14 Å of vacuum and a dipole correction. It was cut from the crystal's r²SCAN+rVV10 structure (indexed on a cell of 3.185, 3.185 and 5.188 Å at 90.0°, 90.0° and 120.0°), with a face of 3.185 × 3.185 Å at 60.0°. Energies are on a 3×6 k-mesh that is shifted off Γ. Levels are on a 6×6 one with Γ, which can miss a band's edge, and so are HSE06's energies, as differences from r²SCAN+rVV10's. One-shot HSE06 is HSE06's energy and levels on r²SCAN+rVV10's orbitals, without self-consistency. There is no vibrational energy, substrate or electrode. The learned potential PET-MAD, with an electrostatic term of ours, relaxed 224 arrangements of a face on 1 cut between the layers of cations, with the inside held, and then 29 whole films. With its steps, r²SCAN+rVV10 relaxed 2 structures, and this is the lowest. The others ended +0.00 eV from it. One that only DFT keeps may have little or no barrier against leaving its phase. No larger cell was searched, and no other phase unless the film fell into it. Every atom was free, with no symmetry. The other functionals' values are single points on that structure and on its crystal's. Quantum ESPRESSO's are from its version 7.5, on PseudoDojo's norm-conserving files at 90 Ry. By our own marks, a film keeps its phase if at most a twentieth of its middle layers' bonds break, as few are new, and as vectors they lie within 0.28 Å of the crystal's on average. A bond that moves by over 1.2 Å counts as broken.", "known_errors": ["r²SCAN+rVV10's bare surface energies, as means over Wulff shapes, against 17 measured on oxides, nearly all by calorimetry on powders: 28% off on average (our mark is 25%), and 7 are too large in size; the changes between them are 79% off (mark 50%), and 37 of 49 go the right way. This missed our marks. The measurements disagree too: monoclinic ZrO2 has 3.45 J/m² by its heat of solution (Radha et al., 2009), and 1.93 by that of adsorbing water (Drazin and Castro, 2015).", "r²SCAN+rVV10's shifts of the outer atoms, against 18 from diffraction on TiO2, Al2O3, MgO and ZnO: 64% off on average (our mark is 40%), and 12 are too large in size; 16 of 18 have the right sign. This missed our marks.", "The crystals' ionisation energies in HSE06, one-shot or self-consistent, against 9 from photoemission on oxides and GaN: 7% off on average (our mark is 10%), and 3 are too large in size; the changes between them are 71% off (mark 50%), and 24 of 27 go the right way. This missed our marks.", "A search with twice the effort, from another seed, found a lower form, by over 0.02 J/m², in 0 of 40 bare films that keep their phase. The largest gain was 0.00 J/m², or 0% of their mean surface energy.", "The records give the forms so found, but a film with no such start may have missed as much.", "In PBEsol, Quantum ESPRESSO's energies for each area differ from VASP's by 1.1% on average, in 82 of our bare films.", "On average over the 22 of our bare GaN films that had both, one-shot HSE06 differs from self-consistent HSE06 by 0.2% in the energy for each area, +0.15 eV (+2.4%) in the ionisation energy and -0.00 eV (-0.1%) in the gap."], "doubts": ["Some of these results are doubtful; see the notes after them."], "thickness_at_the_crystal's_density_nm": 0.78, "r²SCAN+rVV10_phase": "Of the 8 bonds that its middle has as cut, it has broken 0, and it has made 0 new. As vectors they lie 0.63 Å from the crystal's. The coordination there is 3.0. So it has left its phase, as it was cut. Of the compound's crystals that we calculated, each turned and strained to fit, the nearest to its middle is layered hexagonal (P6₃/mmc), with the atoms a root-mean-square 0.02 Å off, and the next is wurtzite (P6₃mc), at 0.32 Å.", "energies": {"about": "The film's energy over that of its crystal, for the area of its two faces, so it's their mean.", "excess_energy_J_per_m2": {"r²SCAN+rVV10": 2.133, "r²SCAN": 1.924, "PBEsol": 1.785, "LDA": 1.872, "one-shot HSE06": 1.744, "HSE06": 1.741, "PBEsol in Quantum ESPRESSO": 1.8, "spread_as_percent_of_the_main_value": 18}, "the_compound's_usual_phase": "wurtzite (P6₃mc)", "the_film's_energy_over_that_phase's_crystal_meV_per_cation": {"r²SCAN+rVV10": 779.4, "r²SCAN": 703.1, "PBEsol": 652.4, "LDA": 684.0, "one-shot HSE06": 637.2, "HSE06": 636.2}}, "r²SCAN+rVV10_stress": {"about": "The film's stress beyond its crystal's, as the mean of its two faces. It's positive where a face would shrink, and x is along the cell's first axis.", "excess_stress_N_per_m": {"xx": -5.81, "yy": -5.81, "xy": -0.01}}, "r²SCAN+rVV10_polarisation": {"the_crystal's_bound_charge_by_formal_charges": "0.74 e on each face of the cell (135 μC/cm²), positive on the top"}, "levels_eV": {"the_top's_vacuum_over_the_bottom's": {"r²SCAN+rVV10": 0.0, "r²SCAN": 0.0, "PBEsol": 0.0, "LDA": 0.0, "HSE06": 0.0}, "about_the_edges": "Against the vacuum beside each face. The film's own edges are its last filled and first empty levels, wherever in the film they lie.", "the_film's_own_edges": {"r²SCAN+rVV10": {"top": {"ionisation_energy": 5.6, "electron_affinity": 2.78}, "bottom": {"ionisation_energy": 5.59, "electron_affinity": 2.78}, "gap": 2.81}, "one-shot HSE06": {"top": {"ionisation_energy": 6.14, "electron_affinity": 2.46}, "bottom": {"ionisation_energy": 6.14, "electron_affinity": 2.46}, "gap": 3.68}, "HSE06": {"top": {"ionisation_energy": 5.99, "electron_affinity": 2.31}, "bottom": {"ionisation_energy": 5.99, "electron_affinity": 2.31}, "gap": 3.68}}}, "r²SCAN+rVV10_structure": {"about": "Coordinations are Hoppe's effective ones, with their weighted bond lengths. An anion's charge is Bader's, with its hydrogens'. A face's anions are those down to 1.2 Å under its outer layer of cations.", "space_group_within_0.05_A": "P-6m2", "its_cut_leaves_two_like_faces": false, "the_crystal": {"coordination": 4.0, "bond_A": 1.949, "bader_charge_e": 1.62, "anions": ["2 N on 4 cations at 1.95 Å, -1.62 e"]}, "layers_of_cations_from_the_top": {"coordination": [3.0, 3.0, 3.0], "bond_A": [1.841, 1.84, 1.841], "bader_charge_e": [1.63, 1.67, 1.63]}, "spacings_between_them_A": [2.455, 2.455], "their_changes_from_the_crystal's_percent": [-5.4, -5.4], "each_face's_anions_and_any_foreign_ones_inside": {"top": ["1 N on 3 cations at 1.84 Å, -1.63 e"], "bottom": ["1 N on 3 cations at 1.84 Å, -1.63 e"]}, "cell_A": [[3.185, 0.0, 0.0], [1.592, 2.758, 0.0], [0.0, 0.0, 19.0]], "fractional_positions": {"N": "0.6679 0.6676 0.6319; 0.3346 0.3340 0.5000; 0.6681 0.6673 0.3681", "Ga": "0.3345 0.3342 0.6292; 0.6679 0.6673 0.5000; 0.3348 0.3339 0.3708"}}, "notes_on_the_results": {"doubts": ["This film has left the phase that it was cut from, so its values are those of what it became, and its energy for each area isn't that phase's surface energy. "]}, "run_times": ["a search of the faces with the learned potential PET-MAD, 2 runs (6 atoms): 52 to 80 s each on 16 vCPUs (AMD EPYC, Intel Xeon).", "a film's PBEsol single point in Quantum ESPRESSO (6 atoms): 62 s on 8 vCPUs (AMD EPYC).", "a crystal's PBEsol single point in Quantum ESPRESSO (4 atoms): 38 s on 8 vCPUs (AMD EPYC)."]}